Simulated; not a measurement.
{"formula": "Pd7In", "space_group": "I4/mmm", "property": "electric field gradients and quadrupole couplings", "method": {"name": "r²SCAN", "program": "our DFT code", "known_error": "In our tests on 74 crystals, 83 quadrupole couplings of various elements lay typically 10% from the measured ones, and within 25% four times in five, though small ones can be far off."}, "notes": ["The gradients are for atoms at rest. Vzz is the tensor's principal value of largest size. A coupling is the size of eQVzz/h, for the isotope's tabulated quadrupole moment Q (Stone, IAEA, INDC(NDS)-0833, 2021). A site's number counts its element's sites in the structure's order.", "Spin–orbit coupling is left out, which can move the gradients at and beside In. In our tests it moved some heavy elements' by next to nothing, and Bi's in Bi₂Se₃ by over half."], "caution": "Some of these results are doubtful; see the notes after them.", "values": {"sites": {"Pd1": {"Vzz_1e21_V_per_m2": -4.31, "asymmetry": 0.0, "isotope": "105Pd", "quadrupole_coupling_size_MHz": 68.7, "highest_NQR_line_MHz": 20.6}, "Pd2": {"Vzz_1e21_V_per_m2": -2.39, "asymmetry": 0.0, "isotope": "105Pd", "quadrupole_coupling_size_MHz": 38.1, "highest_NQR_line_MHz": 11.4}, "Pd3": {"Vzz_1e21_V_per_m2": -1.08, "asymmetry": 0.03, "isotope": "105Pd", "quadrupole_coupling_size_MHz": 17.2, "highest_NQR_line_MHz": 5.17}, "In": {"Vzz_1e21_V_per_m2": -1.17, "asymmetry": 0.0, "Vzz_axis": "along c", "isotope": "115In", "quadrupole_coupling_size_MHz": 21.8, "highest_NQR_line_MHz": 3.64}}}, "structure": {"cell": {"a": 3.944, "c": 15.863}, "sites": [["Pd", "2a", 0, 0, 0], ["Pd", "4e", 0, 0, 0.2495], ["Pd", "8g", 0, 0.5, 0.1263], ["In", "2b", 0, 0, 0.5]], "relaxed_in": "r²SCAN", "starting_structure": "a calculated one from the Alexandria database"}, "ground_state": {"method": "r²SCAN", "program": "our DFT code", "energy_above_hull_meV_per_atom": 9, "magnetic_order": "none"}, "notes_on_the_results": {"notes": ["By Löwdin's projections, In's p orbital along the axis of Vzz holds 0.72 electrons, and the two across it 0.67 each on average. These counts move charge from anions to cations, so they compare only between sites with like neighbours, and to about 0.03 electron. In our tests an imbalance of under 0.2 electron followed the gradient poorly.", "The gradient at Pd1, Pd2 and Pd3 is what is left of large parts that cancel. In our repeats of gradients over 0.3 × 10²¹ V/m² that passed our other checks, our DFT code's and VASP's sizes differed by over a quarter at 3 of 36 sites of Pd and 12 of 55 of Pt.", "At Pd1, Pd2 and Pd3, a coarser mesh of k-points may change the gradient by up to a quarter, or by 0.04 × 10²¹ V/m² where it is small."]}, "run_times": {"this_property": ["Our DFT code, r²SCAN single point with electric field gradients (8 atoms, 3,087 k-points): 16 s on 16 vCPUs (AMD EPYC).", "Our DFT code, r²SCAN single point with electric field gradients (8 atoms, 1,600 k-points): 26 s on 4 vCPUs (AMD EPYC).", "Our DFT code, r²SCAN single point (8 atoms, 800 k-points): 21 s on 4 vCPUs (AMD EPYC).", "Together these used 7.4 vCPU-minutes."]}}